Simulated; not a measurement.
{"series": "Loss of X from SnF3X as a radical, in the gas", "what_changes": "the ligand X", "about": "These values are gathered from the members' own records, and the series may have further members that aren't given here. A pair of members is compared in the methods that have both. The methods disagree on it if two put it in opposite orders, each by more than any stated margin, and it's otherwise too close to tell if one is within that margin. Signs are counted likewise. A percentage is null where the mean size is within the margin. Agreement between methods doesn't show that they're right.", "quantities": [{"quantity": "the reaction's enthalpy at 298 K, in kJ/mol", "methods_and_checks": ["Single points, in Gaussian bases, on PBE0-D3(BJ) structures, with shared vibrational and spin–orbit terms. CCSD(T) is in a triple-zeta basis, with MP2's correction to quadruple zeta. A member may never have been made. The check that follows covers only the members that are marked as within it. On 36 measured main-group bond enthalpies (nearly all to H, halogens or alkyls, and none of them to Ga or In), ωB97M-V is off by a mean of 10 kJ/mol (3.1%), and passes the marks that were set beforehand."], "members": [{"member": "SnMeF3 (X = Me)", "note": "It's within the check.", "ωB97M-V": 300.0, "PBE0-D3(BJ)": 291.3, "r²SCAN-D4": 271.4, "ωB97M(2)": 304.8, "CCSD(T)": 306.4}, {"member": "SnF4 (X = F)", "note": "It's within the check.", "ωB97M-V": 442.3, "PBE0-D3(BJ)": 429.2, "r²SCAN-D4": 437.6, "ωB97M(2)": 446.4, "CCSD(T)": 450.0}, {"member": "SnF3Cl (X = Cl)", "note": "It's within the check.", "ωB97M-V": 349.0, "PBE0-D3(BJ)": 343.7, "r²SCAN-D4": 343.0, "ωB97M(2)": 350.7, "CCSD(T)": 350.0}, {"member": "SnF3(OH) (X = OH, hydroxo)", "ωB97M-V": 354.8, "PBE0-D3(BJ)": 343.1, "r²SCAN-D4": 341.5, "ωB97M(2)": 363.4, "CCSD(T)": 365.7}], "agreement": {"margin": 4.0, "all methods": {"on_each_member's_sign": {"agree": 4, "disagree": 0}, "on_each_pair's_order": {"agree": 5, "disagree": 0, "too_close_to_tell": 1}}, "PBE0-D3(BJ) against ωB97M-V": {"on_each_member's_sign": {"agree": 4, "disagree": 0}, "on_each_pair's_order": {"agree": 5, "disagree": 0, "too_close_to_tell": 1}, "mean_difference": -9.7, "mean_absolute_difference_as_percent_of_the_mean_size": 2.7, "mean_absolute_difference_in_changes_between_members_as_percent_of_their_mean_size": 6.1}, "r²SCAN-D4 against ωB97M-V": {"on_each_member's_sign": {"agree": 4, "disagree": 0}, "on_each_pair's_order": {"agree": 5, "disagree": 0, "too_close_to_tell": 1}, "mean_difference": -13.2, "mean_absolute_difference_as_percent_of_the_mean_size": 3.6, "mean_absolute_difference_in_changes_between_members_as_percent_of_their_mean_size": 18.3}, "ωB97M(2) against ωB97M-V": {"on_each_member's_sign": {"agree": 4, "disagree": 0}, "on_each_pair's_order": {"agree": 6, "disagree": 0}, "mean_difference": 4.8, "mean_absolute_difference_as_percent_of_the_mean_size": 1.3, "mean_absolute_difference_in_changes_between_members_as_percent_of_their_mean_size": 4.9}, "CCSD(T) against ωB97M-V": {"on_each_member's_sign": {"agree": 4, "disagree": 0}, "on_each_pair's_order": {"agree": 6, "disagree": 0}, "mean_difference": 6.5, "mean_absolute_difference_as_percent_of_the_mean_size": 1.8, "mean_absolute_difference_in_changes_between_members_as_percent_of_their_mean_size": 7.2}}}, {"quantity": "the length of the bond that breaks, in Å", "methods_and_checks": ["Relaxed in PBE0-D3(BJ), in the DFT code. On 33 measured gas-phase bond lengths, PBE0-D3(BJ) is off by a mean of 0.009 Å (0.5%), and passes the marks that were set beforehand."], "members": [{"member": "SnMeF3 (X = Me)", "PBE0-D3(BJ)": 2.104}, {"member": "SnF4 (X = F)", "PBE0-D3(BJ)": 1.879}, {"member": "SnF3Cl (X = Cl)", "PBE0-D3(BJ)": 2.264}, {"member": "SnF3(OH) (X = OH, hydroxo)", "PBE0-D3(BJ)": 1.922}]}]}